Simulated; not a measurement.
{"formula": "C18H26MgN8O10S2", "space_group": "P-1", "property": "relaxed structure and formation energy", "method": {"name": "r²SCAN+rVV10", "program": "dft", "known_error": "On molecular and organic crystals with hydrogen in our tests, none with a Hubbard U, it put 14 formation energies 0.1 eV per atom below their measured enthalpies, and made volumes 5% too small, on average. Its competing phases and elements may have used any of our builds. Put on one zero, their energies agreed within 0.13 meV per atom in nine of ten, but about one magnetic run in fifty ended in another state."}, "notes": ["The hull is built from a list of measured and predicted phases of these elements, in the same method. Most of those were relaxed by a learned potential and then loosely by DFT, which in a few left the potential's cell as it was.", "The formation energy leaves out zero-point energy, which matters with so much hydrogen.", "The cohesive energy is relative to free atoms, and not to free molecules.", "An organic compound can lie far above the hull and still keep, since its bonds change only over high barriers.", "The groups are judged by their atoms' distances, and leave out bonds to metals.", "A label such as C1 counts that element's sites, in the structure's order.", "The formation energy is relative to hcp Mg, graphite, O₂ molecules, N₂ molecules, H₂ molecules and orthorhombic S₈.", "Our list of phases has no other structure of this formula, so none was compared.", "In a crystal of molecules, the gap in r²SCAN+rVV10 was typically 35 to 45% narrower than by G₀W₀ in our tests."], "structure": {"cell": {"a": 6.712, "b": 7.385, "c": 13.131, "alpha": 90.93, "beta": 96.84, "gamma": 101.8}, "sites": [["Mg", "1a", 0, 0, 0], ["C", "2i", 0.0464, 0.4802, 0.7267], ["C", "2i", 0.1722, 0.8728, 0.4063], ["C", "2i", 0.1954, 0.6921, 0.4219], ["C", "2i", 0.2311, 1.0029, 0.4877], ["C", "2i", 0.2835, 0.6415, 0.5158], ["C", "2i", 0.3154, 0.954, 0.5823], ["C", "2i", 0.3445, 0.7744, 0.5953], ["C", "2i", 0.412, 0.4654, 0.8365], ["C", "2i", 0.4254, 0.6511, 0.1424], ["O", "2i", 0.062, 0.2759, 0.9733], ["O", "2i", 0.2247, 0.9427, 0.9144], ["O", "2i", 0.224, 0.0523, 0.1248], ["O", "2i", 0.259, 0.5725, 0.0921], ["O", "2i", 0.47, 0.8167, 0.1766], ["N", "2i", 0.054, 0.6396, 0.7768], ["N", "2i", 0.1135, 0.2992, 0.2631], ["N", "2i", 0.126, 0.553, 0.3423], ["N", "2i", 0.2231, 0.4107, 0.3337], ["H", "2i", 0.0586, 0.6744, 0.0537], ["H", "2i", 0.1427, 0.3674, 0.025], ["H", "2i", 0.1109, 0.9125, 0.3318], ["H", "2i", 0.1918, 0.8299, 0.8705], ["H", "2i", 0.1959, 0.1166, 0.1851], ["H", "2i", 0.2129, 0.1436, 0.4757], ["H", "2i", 0.3032, 0.5007, 0.526], ["H", "2i", 0.323, 0.0321, 0.8822], ["H", "2i", 0.3101, 0.9625, 0.1461], ["H", "2i", 0.3416, 0.4812, 0.9061], ["H", "2i", 0.3635, 0.0556, 0.6455], ["H", "2i", 0.4163, 0.7369, 0.6679], ["H", "2i", 0.4804, 0.6019, 0.812], ["S", "2i", 0.2196, 0.3371, 0.7389]], "relaxed_in": "r²SCAN+rVV10", "before_relaxation": {"source": "a measured one from the Crystallography Open Database", "space_group": "P-1", "cell": {"a": 6.838, "b": 7.522, "c": 13.556, "alpha": 92.57, "beta": 99.14, "gamma": 100.07}, "sites": [["Mg", "1a", 0, 0, 0], ["C", "2i", 0.0428, 0.4804, 0.7266], ["C", "2i", 0.1784, 0.8701, 0.4066], ["C", "2i", 0.1942, 0.694, 0.4232], ["C", "2i", 0.2343, 0.9999, 0.4863], ["C", "2i", 0.2721, 0.6454, 0.5169], ["C", "2i", 0.3105, 0.953, 0.5802], ["C", "2i", 0.3314, 0.7785, 0.5949], ["C", "2i", 0.4066, 0.4641, 0.8376], ["C", "2i", 0.4332, 0.6513, 0.1374], ["O", "2i", 0.0502, 0.2699, 0.9791], ["O", "2i", 0.2154, 0.9487, 0.914], ["O", "2i", 0.2249, 0.0466, 0.1239], ["O", "2i", 0.2699, 0.5739, 0.0873], ["O", "2i", 0.4773, 0.8146, 0.1673], ["N", "2i", 0.047, 0.6354, 0.7771], ["N", "2i", 0.1245, 0.3057, 0.2632], ["N", "2i", 0.1273, 0.5536, 0.3435], ["N", "2i", 0.2303, 0.4165, 0.3345], ["H", "2i", 0.065, 0.687, 0.056], ["H", "2i", 0.122, 0.338, 0.016], ["H", "2i", 0.1309, 0.9015, 0.3428], ["H", "2i", 0.194, 0.84, 0.877], ["H", "2i", 0.207, 0.11, 0.173], ["H", "2i", 0.2206, 0.1191, 0.4768], ["H", "2i", 0.2842, 0.526, 0.527], ["H", "2i", 0.291, 0.02, 0.893], ["H", "2i", 0.3, 0.973, 0.143], ["H", "2i", 0.3472, 0.4874, 0.8962], ["H", "2i", 0.3477, 0.0407, 0.6336], ["H", "2i", 0.3861, 0.7489, 0.658], ["H", "2i", 0.4655, 0.5792, 0.8155], ["S", "2i", 0.2175, 0.3395, 0.739]]}}, "values": {"formation_energy_eV_per_atom": -0.429, "energy_above_hull_meV_per_atom": 218, "cohesive_energy_eV_per_atom": 4.65, "band_gap_eV": 3.6, "gap_is_direct": false, "least_direct_gap_eV": 3.61, "density_g_per_cm3": 1.58, "volume_Å3_per_atom": 9.72, "magnetic_order": "none", "covalent_groups_of_non_metals_per_formula_unit": {"C9H7N4O2S": 2, "H2O": 6}, "dimensions_of_bonding": 0, "is_polar": false, "nearest_neighbours_Å": {"O–H": 0.97, "C–H": 1.08, "C–O": 1.25, "N–N": 1.28, "C–N": 1.33, "C–C": 1.39, "C–S": 1.72, "Mg–O": 2.04}, "neighbours": {"Mg": "6 O (2 at 2.04, 2 at 2.06 and 2 at 2.09 Å) [MgO₆ octahedron, angles 86 to 94°]", "C1": "2 N at 1.33 and 1.36 Å (108° apart) and 1 S at 1.72 Å", "C2, C4, C5, C6 and C7": "1 H at 1.08 Å and 2 C at 1.39 Å (C–C–C 119 to 121°)", "C3": "2 C at 1.39 Å and 1 N at 1.42 Å", "C8": "2 H at 1.09 Å (109° apart), 1 C at 1.53 Å and 1 S at 1.81 Å (C–C–S 106°)", "C9": "2 O at 1.25 and 1.26 Å (126° apart) and 1 C at 1.53 Å", "O1, O2 and O3": "2 H at 0.97 to 0.99 Å (106 to 110° apart) and 1 Mg at 2.04 to 2.09 Å", "O4 and O5": "1 C at 1.25 to 1.26 Å", "N1": "1 C at 1.33 Å and 1 N at 1.35 Å (C–N–N 106°)", "N2 and N4": "2 N at 1.28 to 1.35 Å (106 to 112° apart)", "N3": "1 N at 1.35 Å and 2 C at 1.36 and 1.42 Å", "H1, H2 and H9": "1 O at 0.98 to 0.99 Å, facing 1 O at 1.69 to 1.73 Å (O–H···O 163 to 176°)", "H3, H6, H7, H10, H11, H12 and H13": "1 C at 1.08 to 1.09 Å", "H4 and H5": "1 O at 0.97 to 0.98 Å, facing 1 N at 1.87 to 1.89 Å (O–H···N 159 to 162°)", "H8": "1 O at 0.97 Å, facing 1 O at 1.85 Å (O–H···O 173°)", "S": "2 C at 1.72 and 1.81 Å (101° apart)"}, "lowest_mixture_of_other_formulas": [{"formula": "NH4CH2O2N", "space_group": "Ibam", "share_of_atoms": 0.508, "formation_energy_eV_per_atom": -0.731, "structure_is_from": "the Materials Project"}, {"formula": "C", "share_of_atoms": 0.215}, {"formula": "(NH4)2S", "space_group": "Fm-3m", "share_of_atoms": 0.085, "formation_energy_eV_per_atom": -0.377, "structure_is_from": "OQMD"}, {"formula": "MgCO3", "space_group": "R-3c", "share_of_atoms": 0.077, "formation_energy_eV_per_atom": -2.26, "structure_is_from": "the Materials Project"}, {"formula": "(NH4)2S5", "space_group": "P2_1/c", "share_of_atoms": 0.058, "formation_energy_eV_per_atom": -0.3, "structure_is_from": "the Materials Project"}, {"formula": "(NH4)2SO4", "space_group": "Pna2_1", "share_of_atoms": 0.058, "formation_energy_eV_per_atom": -0.92, "structure_is_from": "the Materials Project"}], "energy_above_that_mixture_meV_per_atom": 218}, "measured": ["Measured at an unlisted temperature: a = 6.838 Å, b = 7.522 Å, c = 13.556 Å, α = 92.57°, β = 99.14° and γ = 100.07° (Fu et al., Acta Crystallographica E, 2010; COD 2226316). The relaxed volume is 6.5% smaller. In the measured cell, the relaxed fractional coordinates put every atom but H within 0.15 Å of its measured place, and every H within 0.29 Å. A measured place of H is often rough, above all where it was found with X-rays, which hardly see H and put it too near the atom that it is bonded to."], "notes_on_the_results": {"notes": ["DFT reaches this structure both by itself and after a learned potential has taken the relaxation's first steps. No distortion of lower symmetry was looked for, except any that an order of spins or orbitals brings, so the crystal may be unstable against one.", "Its volume ends 6% smaller than in the measured structure from which it began. The calculation leaves out thermal and zero-point expansion.", "The strongest bonds, judged by their lengths, form separate C₉H₇O₂N₄S and MgO₆H₁₂ groups, and the shortest contact between those is O–H at 1.69 Å. Between atoms other than H it is O–O at 2.68 Å.", "No moments survive from a start with parallel spins.", "The band gap is indirect, from the zone-boundary point k = (0, 0, 0.5) to the zone-boundary point k = (0, 0.5, 0). The least direct gap lies at the zone-boundary point k = (0, 0.5, −0.5). Here k is in the reciprocal axes of the conventional cell."]}, "run_times": {"relaxation_and_ground_state": ["The learned potential PET-MAD, first guess at the structure, which DFT may not use (65 atoms): 30 s on 4 vCPUs (Intel Xeon).", "r²SCAN+rVV10 single point, 2 runs (65 atoms, 18 k-points, spin-polarised): 26 to 32 s each on 16 vCPUs (Intel Xeon).", "r²SCAN+rVV10 relaxation, 4 runs (65 atoms): from 23 s (18 k-points, 2 steps) to 72 s (18 k-points, 16 steps) on 16 vCPUs (Intel Xeon), summing to 3.0 min.", "r²SCAN+rVV10 single point with band energies, 2 runs (65 atoms, 18 k-points): 32 s (bands at 87 k-points) and 76 s (bands at 67 k-points) on 16 vCPUs (Intel Xeon).", "Together these used 95 vCPU-minutes."]}}